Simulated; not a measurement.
{"formula": "C18H16ClN3O2", "space_group": "P-1", "property": "refractive index and optical absorption", "method": {"name": "r²SCAN+rVV10 by independent particles, moved to HSE06's gap, without excitons, local fields, phonons or spin–orbit coupling", "program": "dft", "known_error": "In our tests on three crystals of molecules or rare-gas atoms the refractive index was 6 to 9% too high, partly because their relaxed cells are denser than the measured ones."}, "notes": ["Local fields, which are strong in a molecule or a molecular ion, would lower the index most along its bonds, and can halve the birefringence, though they hardly changed a carbonate's.", "The onsets rest on HSE06's gap, which is too narrow in such crystals, and leave out excitons, which lower a real edge and so take back much of that error, or reverse it. In our two tests, that gap lay 0.3 and 0.4 eV above the measured edge of absorption.", "Coordinates of k are in the reciprocal axes of the conventional cell.", "The remaining notes are on the crystal's structure and ground state.", "In a crystal of molecules, the gap in r²SCAN+rVV10 was typically 35 to 45% narrower than by G₀W₀ in our tests."], "structure": {"cell": {"a": 7.624, "b": 9.866, "c": 10.851, "alpha": 78.77, "beta": 90.04, "gamma": 78.14}, "sites": [["C", "2i", 0.0095, 0.1872, 0.3752], ["C", "2i", 0.0141, 0.7692, 0.8513], ["C", "2i", 0.0647, 0.729, 0.7387], ["C", "2i", 0.1137, 0.1066, 0.1483], ["C", "2i", 0.1333, 0.062, 0.3757], ["C", "2i", 0.1764, 0.0664, 0.031], ["C", "2i", 0.1854, 0.0223, 0.2632], ["C", "2i", 0.1898, 0.1594, 0.7021], ["C", "2i", 0.2669, 0.4662, 0.0803], ["C", "2i", 0.2924, 0.9418, 0.0139], ["C", "2i", 0.3122, 0.959, 0.8856], ["C", "2i", 0.3459, 0.2279, 0.6635], ["C", "2i", 0.3777, 0.3518, 0.1786], ["C", "2i", 0.3785, 0.6403, 0.3959], ["C", "2i", 0.4035, 0.3124, 0.7373], ["C", "2i", 0.417, 0.8646, 0.8116], ["C", "2i", 0.4235, 0.7208, 0.4779], ["C", "2i", 0.4359, 0.2114, 0.5541], ["H", "2i", 0.029, 0.7804, 0.5371], ["H", "2i", 0.0718, 0.7049, 0.9401], ["H", "2i", 0.0651, 0.2386, 0.6943], ["H", "2i", 0.162, 0.6314, 0.7396], ["H", "2i", 0.1915, -0.0047, 0.4638], ["H", "2i", 0.1771, 0.0834, 0.6442], ["H", "2i", 0.1766, 0.5393, 0.1273], ["H", "2i", 0.1863, 0.4217, 0.0217], ["H", "2i", 0.2853, 0.9264, 0.2645], ["H", "2i", 0.2951, 0.2944, 0.2422], ["H", "2i", 0.3388, 0.3276, 0.8243], ["H", "2i", 0.3521, 0.8496, 0.0829], ["H", "2i", 0.351, 0.5265, 0.0205], ["H", "2i", 0.3526, 0.7316, 0.5629], ["H", "2i", 0.3982, 0.1464, 0.493], ["H", "2i", 0.4642, 0.3947, 0.2341], ["O", "2i", 0.4204, 0.889, 0.6973], ["O", "2i", 0.4903, 0.2521, 0.114], ["N", "2i", 0.127, 0.1543, 0.9196], ["N", "2i", 0.2087, 0.0874, 0.8331], ["N", "2i", 0.4596, 0.623, 0.2913], ["Cl", "2i", 0.2006, 0.5532, 0.4308]], "relaxed_in": "r²SCAN+rVV10", "starting_structure": "a measured one from the Crystallography Open Database"}, "values": {"refractive_index_at_long_wavelengths": 1.78, "electronic_permittivity": 3.16, "refractive_index_at_589_nm": 1.83, "refractive_index_at_589_nm_by_polarisation": {"at 23° from a": 1.69, "at 38° from b": 1.77, "at 23° from c": 2.01}, "birefringence_at_long_wavelengths": 0.27, "birefringence_at_589_nm": 0.316, "abbe_number": 20, "onset_of_direct_absorption_at_1_per_μm_eV": 3.93, "onset_above_band_gap_eV": 0.06, "onset_of_direct_absorption_at_10_per_μm_eV": 4.15, "direct_absorption_at_589_nm_per_μm": 0, "efficiency_of_an_ideal_solar_cell_0.5_μm_thick_by_direct_absorption_percent": 0.1}, "ground_state": {"method": "r²SCAN+rVV10", "program": "dft", "energy_above_hull_meV_per_atom": 250, "magnetic_order": "none"}, "notes_on_the_results": {"notes": ["Every transition is moved up by 0.76 eV, which makes the least direct gap 3.93 eV, as in HSE06. The band gap in HSE06 is 3.87 eV, and without phonons nothing is absorbed between the two.", "The transition across r²SCAN+rVV10's least direct gap, at a point near k = (0.32, 0.48, −0.21), is weak: its Kane energy 2|p|²/m is 0.14 eV, as a mean over polarisations. The first transition at that point whose mean Kane energy is 1 eV or more lies 0.79 eV higher.", "Some polarisation reaches 1 per μm at 3.93 eV, and at 4.51 eV all of them do, a spread of 0.58 eV. The first polarisation lies at 29° from c and the last at 24° from a, 66° apart.", "Up to 11 eV, the mean ε₂, smoothed by 0.1 eV, has peaks of 4.5 at 5.1 eV, 3.6 at 5.5 eV and 2.9 at 6.3 eV.", "The remaining notes are on the crystal's structure and ground state.", "Its volume ends 7% smaller than in the measured structure from which it began. The calculation leaves out thermal and zero-point expansion."]}, "run_times": {"this_property": ["HSE06 single point with band energies (80 atoms, 8 k-points, bands at 7 k-points): 70 s on 32 vCPUs (Intel Xeon).", "r²SCAN+rVV10 single point with independent-particle optics (80 atoms, 24 k-points, 12-point k-mesh for the optics, 313 bands, k·p interpolation between the k-points): 63 s on 16 vCPUs (AMD EPYC).", "r²SCAN+rVV10 single point with independent-particle optics (80 atoms, 24 k-points, 1 k-point for the optics, 111 empty bands): 69 s on 16 vCPUs (Intel Xeon).", "Together these used 73 vCPU-minutes."]}}